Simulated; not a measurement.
{"formula": "InAs", "space_group": "F-43m", "property": "point defect", "of": {"defect": "Si on As's site"}, "method": {"name": "DD-RSH-CAM supercell at one k-point, with the atoms relaxed from where r²SCAN+rVV10 left them after a search in PBEsol, and corrected for its size, with r²SCAN+rVV10's changes of energy in a larger supercell of 128 atoms", "program": "VASP 6.6.1, with our DFT code for the band gap and the permittivities, our DFT code for the step to the valence-band top, and pydefect 0.10.1 for the correction", "known_error": "Four deep acceptors' levels were 0.4 to 1.2 eV deeper than measured; those tests had no larger supercell and no relaxation in the hybrid. This method failed a later check on impurities in Ge, which was that check's only host with a gap under 1 eV. It missed 3 of 7 measured levels, and we allowed at most a fifth. With each missed one put at a band edge, it was off by 30% of the gap on average, and a guess of mid-gap by 38%. That leaves out 23 more, which it hadn't settled or hadn't been run for. Any check of this hybrid's levels against measurement, here or in the notes, used r²SCAN's step from the supercell's highest filled level to the valence-band top. None was repeated with the hybrid's own step, which is used here. That step is calculated in our DFT code, and is taken to be the same in VASP."}, "notes": ["Those differ slightly, which adds to the error of any difference between the runs, and can by itself fail a check.", "Only the nearest neighbours are listed, so longer bonds may be left out."], "caution": "Some of these results are doubtful; see the notes after them.", "structure": {"cell": {"a": 6.082}, "sites": [["In", "4a", 0, 0, 0], ["As", "4c", 0.25, 0.25, 0.25]], "relaxed_in": "r²SCAN+rVV10", "starting_structure": "a measured one from the Crystallography Open Database"}, "values": {"host_band_gap_eV": 0.47, "stable_charges": [0, -1], "transition_levels": [{"charges": "0/-1", "above_valence_band_eV": null, "below_conduction_band_eV": null}]}, "ground_state": {"method": "r²SCAN+rVV10", "program": "our DFT code", "energy_above_hull_meV_per_atom": 0, "magnetic_order": "none"}, "notes_on_the_results": {"notes": ["Charges from +1 to −1 were calculated, in a supercell of 54 atoms whose images lie 12.9 Å apart. There, at one mean-value k-point, away from Γ, VASP relaxed ten defect structures with PBEsol, and then, with r²SCAN+rVV10, the best at each charge that the defect held. A relaxation stops, often at its first step in the second functional, once it is predicted to gain under 4 meV more in the first or 8 meV in the second, and that gain is counted. One that runs out of steps may have up to 50 meV left. The size correction (after Kumagai and Oba) uses a static permittivity of 14.9, from our DFT code's perturbation theory with r²SCAN. That functional gives this crystal a direct gap of only 0.15 eV, so the permittivity is a rough one, from a coarse k-mesh that avoids the points of high symmetry.", "VASP then relaxed the perfect cell and three of the defect's structures in DD-RSH-CAM, on the same lattice but without dispersion forces. The perfect cell's atoms hardly moved. The valence-band top is the perfect cell's highest level, moved by DD-RSH-CAM's own step from its k-point to the true top, and the gap of 0.5 eV is DD-RSH-CAM's by our DFT code. The step from the perfect cell's highest filled level to the valence-band top is 0.14 eV, by two DD-RSH-CAM runs in our DFT code on r²SCAN+rVV10's structures: the perfect supercell at its one k-point, and the crystal's own cell on a k-mesh. Having only one k-point shifts that level, usually downwards through the exact exchange, and counting the step from it cancels that error. DD-RSH-CAM's share of exact exchange falls from 100% at short range to 7% at long range, which is the inverse of the crystal's electronic permittivity, and is half way between at 0.4 Å.", "A carrier is widely spread in the hybrid. In so small a cell its exchange with itself and the size correction then make its level too deep, so that isn't settled. In our tests such acceptors came out 0.15 to 0.35 eV deeper than measured.", "With r²SCAN+rVV10, VASP also relaxed the states that are stable or nearly so in a larger supercell, of 128 atoms whose images lie 17.2 Å apart, and corrected them likewise. That changed their energies by −0.01 eV at −1. DD-RSH-CAM wasn't run in that cell, and its energies at those charges are given the same changes.", "As the Fermi level rises through the gap, the defect's charge goes from 0 to −1. (0/−1) isn't settled, and came out 0.24 eV above the valence-band top and 0.22 eV below the conduction-band bottom. No positive state was found to be stable in the gap.", "Counting from the valence-band top, the study from r²SCAN+rVV10's energies, in HSE06's gap of 0.4 eV, has (0/−1) shallow, about 0.023 eV from the valence-band top by a hydrogen-like model.", "At a charge of −1, it has 4 In at 2.55 Å, where As had 4 In at 2.63 Å. At a charge of 0, with one unpaired electron and 31% of the atoms' spin on one Si and two As, it has 4 In at 2.55 to 2.59 Å, where As had 4 In at 2.63 Å.", "At a charge of +1 it can rearrange, but the best such structure that was found misses being stable by 0.67 eV where it comes nearest: it has 1 As at 2.53 Å and 4 In at 2.58 to 2.90 Å, where As had 4 In at 2.63 Å, and lies 0.8 Å off the site, and one As atom has moved 1.1 Å towards the defect's site.", "The defect's own relaxation in DD-RSH-CAM gained 0.01 eV at +1, 0.01 eV at 0 and 0.00 eV at −1. At a charge of 0 a carrier has a wide orbital, which in so small a cell gains up to 0.12 eV too much by exchange with itself, so it may be bound that much less.", "The following capture's numbers are only for information, and aren't settled, since its level isn't. At a charge of −1 the defect can capture a hole from the valence-band top, which frees 0.24 eV. The atoms then move, by 1.5 amu^½ Å in mass-weighted distance, and give 0.06 eV to phonons, so the emission peaks at 0.18 eV. They relax too little within the cell for the phonons' energy to be told from noise, but by a classical estimate the band is 0.13 eV wide at half its height at 300 K. As it came, that energy is 21 meV, for a Huang–Rhys factor of 3.0, which is only for information. The two states' parabolas cross 0.13 eV up, which is the classical barrier to capture without light. Any error in DD-RSH-CAM's gap passes into these energies.", "The functionals r²SCAN+rVV10, HSE06 and DD-RSH-CAM agree that this defect can turn negative (an acceptor level), and that it is stable at a charge of 0 and −1. A level counts here however deep it is, and needn't dope the crystal. No level has a value in two of them. These results aren't independent: each hybrid starts from r²SCAN+rVV10's structures and spins and tries no other charge, and r²SCAN+rVV10 takes HSE06's band edges.", "The remaining notes are on the crystal's structure and ground state.", "In r²SCAN+rVV10, a gap as narrow as this crystal's is often half the real one, or less."]}, "run_times": {"this_property": ["Our DFT code, r²SCAN DFPT permittivity and Born charges with their ground state (2 atoms, 9×9×9 k-mesh, 14×14×14 k-mesh for the density and further k-points of its own for the field's response): 18 s on 4 vCPUs (Intel Xeon).", "Our DFT code, RPA@r²SCAN dielectric matrix at one q-point with its ground state (2 atoms, 2×2×2 k-mesh, 505 empty bands, 150 eV screening cutoff): 3 s on 4 vCPUs (Intel Xeon).", "Our DFT code, DD-RSH-CAM single point (2 atoms, 7×7×7 k-mesh): 9 s on 16 vCPUs (Intel Xeon).", "Our DFT code, DD-RSH-CAM's screened stand-in single point with band energies, 2 runs (2 atoms, 7×7×7 k-mesh): 13 s (bands at 1 k-point) and 17 s (bands at 2 k-points) on 16 vCPUs (Intel Xeon).", "Our DFT code, r²SCAN single point, 2 runs (2 atoms): 2 s (6×6×6 k-mesh) and 6 s (9×9×9 k-mesh) on 4 vCPUs (AMD EPYC 9R45).", "Our DFT code, r²SCAN single point with band energies, 4 runs (2 atoms, 7×7×7 k-mesh): from 3 s (bands at 2 k-points) to 5 s (bands at 4 k-points) on 4 vCPUs, summing to 16 s.", "Our DFT code, HSE06 single point with band energies, 2 runs (2 atoms, 7×7×7 k-mesh): 5 s (bands at 1 k-point) and 17 s (bands at 2 k-points) on 16 vCPUs (AMD EPYC).", "Our DFT code, r²SCAN DFPT permittivity and Born charges with their ground state (2 atoms, 5×5×5 k-mesh): 16 s on 4 vCPUs (Intel Xeon Platinum 8488C).", "Our DFT code, r²SCAN DFPT Γ-point phonons with their ground state (2 atoms, 5×5×5 k-mesh): 31 s on 4 vCPUs (Intel Xeon Platinum 8259CL).", "pydefect, finite-size charge corrections, 14 runs: 2 to 4 s each on 4 vCPUs (Intel Xeon), summing to 32 s.", "Our DFT code, DD-RSH-CAM single point of the perfect supercell for the step to the valence-band top (54 atoms, 1 k-point): 84 s on 16 vCPUs (Intel Xeon).", "Our DFT code, DD-RSH-CAM single point with band edges for the step to the valence-band top (2 atoms, 392 k-points): 31 s on 16 vCPUs (Intel Xeon).", "Its runs, timed or not, include those on the perfect crystal, and the semilocal search for the defect's structures."]}}